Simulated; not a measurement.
{"formula": "NiRhVS4", "space_group": "Imma", "property": "electric field gradients and quadrupole couplings", "method": {"name": "r²SCAN", "program": "our DFT code", "known_error": "In our tests on 74 crystals, none a known magnet or with a U, 83 quadrupole couplings lay typically 10% from the measured ones, but small ones can be far off, and in four salts with nearly degenerate d orbitals Fe's Mössbauer splittings were mostly 1.6 to 3 times too large."}, "notes": ["The gradients are for atoms at rest. Vzz is the tensor's principal value of largest size. A coupling is the size of eQVzz/h, for the isotope's tabulated quadrupole moment Q (Stone, IAEA, INDC(NDS)-0833, 2021). A site's number counts its element's sites in the structure's order.", "The gradient at Ni is less sure than the known error says. In our repeats of gradients over 0.3 × 10²¹ V/m² that passed our other checks, our DFT code's and VASP's sizes differed by over a quarter at 17 of 48 sites of Ni and 12 of 44 of Ir, against 4% of all others.", "The gradients are those of the magnetic state, whose order, uneven filling of the orbitals or slight distortion can give a site a gradient or an asymmetry that the structure's symmetry forbids. Where it makes a site's atoms differ, the largest is given. An NQR line leaves out the hyperfine field of that order, which would split it.", "The remaining notes are on the crystal's structure and ground state.", "Without a U, r²SCAN can turn an insulating sulfide or selenide with moments into a metal, as r²SCAN did GaV₄S₈ in our tests, though most such metals had no gap in HSE06 either.", "r²SCAN can give a metal moments that are too large, or that the real one lacks, and can choose the wrong order."], "caution": "Some of these results are doubtful; see the notes after them.", "structure": {"cell": {"a": 6.683, "b": 7.107, "c": 9.749}, "sites": [["Ni", "4e", 0, 0.25, 0.632], ["Rh", "4a", 0, 0, 0], ["V", "4c", 0.25, 0.25, 0.25], ["S", "8h", 0, 0.0107, 0.2453], ["S", "8i", 0.2389, 0.25, 0.0039]], "relaxed_in": "r²SCAN", "starting_structure": "a calculated one from the Alexandria database"}, "values": {"sites": {"Ni": {"Vzz_1e21_V_per_m2": -3.07, "asymmetry": 0.94, "isotope": "61Ni", "quadrupole_coupling_size_MHz": 12.0, "highest_NQR_line_MHz": 6.83}, "Rh": {"Vzz_1e21_V_per_m2": -1.96, "asymmetry": 0.0}, "V": {"Vzz_1e21_V_per_m2": -3.22, "asymmetry": 0.74, "Vzz_axis": "along c (towards a neighbouring S)", "isotope": "51V", "quadrupole_coupling_size_MHz": 4.05, "highest_NQR_line_MHz": 0.818}, "S1": {"Vzz_1e21_V_per_m2": 5.86, "asymmetry": 0.32, "isotope": "33S", "quadrupole_coupling_size_MHz": 9.84, "highest_NQR_line_MHz": 5.0}, "S2": {"Vzz_1e21_V_per_m2": -7.19, "asymmetry": 0.06, "isotope": "33S", "quadrupole_coupling_size_MHz": 12.1, "highest_NQR_line_MHz": 6.03}}}, "ground_state": {"method": "r²SCAN", "program": "our DFT code", "energy_above_hull_meV_per_atom": 22, "magnetic_order": "ferrimagnetic"}, "notes_on_the_results": {"notes": ["By Löwdin's projections, V's d orbitals hold 3.71 electrons, and dxy + dx²−y² − (dxz + dyz)/2 − dz² is −0.22, with z along the axis of Vzz. These counts move charge from anions to cations, so they compare only between sites with like neighbours, and to about 0.03 electron. A positive imbalance makes Vzz more positive, but uneven p orbitals, which aren't counted, often outweigh it.", "At Ni, Rh, S1 and S2, a coarser mesh of k-points may change the gradient by up to a quarter, or by 0.04 × 10²¹ V/m² where it is small.", "Where the asymmetry is near 1, Vzz's sign and axis say little."]}, "run_times": {"this_property": ["Our DFT code, r²SCAN single point with electric field gradients, 2 runs (14 atoms, spin-polarised): 46 s (384 k-points) and 87 s (800 k-points) on 16 vCPUs (AMD EPYC).", "Our DFT code, r²SCAN single point (14 atoms, 384 k-points, spin-polarised): 55 s on 16 vCPUs (AMD EPYC).", "Together these used 50 vCPU-minutes."]}}